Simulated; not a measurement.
{"formula": "LaIr3Ge2", "space_group": "P6/mmm", "property": "surface energy and work function", "of": {"face": "(1 0 -1 0)", "terminations": ["Ge, with 2 Ir at 0.82 Å beneath it as cut", "LaIr, with Ge at 1.64 Å beneath it as cut"]}, "method": {"name": "r²SCAN on a slab", "program": "dft", "known_error": "In our r²SCAN tests, work functions were 0.2 eV too low on average and up to 0.7 (37 faces of 16 crystals), and five elements' mean surface energies within 21% of measurement; compounds' are untested."}, "notes": ["The surface stress is rough: in our test on one face of a metal, it went from 0.8 to 1.9 N/m with the mesh and the thickness.", "The cut breaks 18.5 La–Ir (3.42 Å), 13.9 La–Ge (3.28 Å), 9.3 Ir–Ge (2.51 Å) and 9.3 Ir–Ir (2.84 Å) bonds per nm², for the two new faces together.", "The slab's two sides differ, so its energy and stress are their means, and any pair of numbers is in the order of the terminations.", "The slab is bare and stoichiometric. A learned potential (PET-OMat) chose its cut and starting positions, from which r²SCAN relaxed it, with its middle held. A reconstruction may have been missed, and no other thickness was tried.", "The values leave out spin–orbit coupling."], "caution": "Some of these results are doubtful; see the notes after them.", "structure": {"cell": {"a": 5.685, "c": 3.794}, "sites": [["La", "1a", 0, 0, 0], ["Ir", "3g", 0.5, 0, 0.5], ["Ge", "2c", "1/3", "2/3", 0]], "relaxed_in": "r²SCAN", "starting_structure": "a calculated one from the Materials Project", "slab": {"atoms": 18, "thickness_A": 14.8, "surface_cell": {"a": 3.79, "b": 5.69, "gamma": 90.0}}}, "values": {"mean_surface_energy_J_per_m2": 1.94, "work_function_eV": [4.87, 3.93], "mean_tensile_surface_stress_averaged_over_directions_N_per_m": 1.8, "outer_atoms_move_out_from_slab_middle_A": [{"Ge": 0.03}, {"La": -0.13, "Ir": -0.03}]}, "ground_state": {"method": "r²SCAN", "program": "dft", "energy_above_hull_meV_per_atom": 9, "magnetic_order": "none"}, "notes_on_the_results": {"notes": ["The final run, on a finer mesh than the relaxation's, leaves forces of up to 0.08 eV/Å, so the moves are rough.", "Another cut of this face gives 1.76 J/m².", "Another cut of this face gives 1.81 J/m²."]}, "run_times": {"this_property": ["The learned potential PET-OMat, first guess at the structure, which DFT may not use (6 atoms): 9 s on 4 vCPUs (Intel Xeon).", "The learned potential PET-OMat, screening and relaxations of candidate slabs, 4 runs (at most 112 atoms): from 40 s (1 face) to 2.0 min (11 faces) on 16 vCPUs, summing to 4.3 min.", "r²SCAN relaxation in a fixed cell, 6 runs (cell with vacuum): from 35 s (18 atoms, 70 k-points, 5 steps) to 2.4 min (60 atoms, 18 k-points, 6 steps) on 16 vCPUs (AMD EPYC), summing to 8.1 min.", "r²SCAN single point, 8 runs: from 25 s (12 atoms, 1,080 k-points) to 2.7 min (60 atoms, 32 k-points, cell with vacuum) on 16 vCPUs (AMD EPYC), summing to 10 min.", "r²SCAN single point, 3 runs: from 47 s (6 atoms, 2,100 k-points) to 11 min (12 atoms, 928 k-points) on 4 vCPUs, summing to 13 min.", "Together these used 6.9 vCPU-hours.", "These runs were for 6 cuts of its faces together."]}}